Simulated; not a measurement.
{"formula": "Sr4Nb2O9", "space_group": "P6_3/m", "property": "orbital make-up of the electronic states", "method": {"name": "r²SCAN, with Löwdin's projections of the states", "program": "our DFT code", "known_error": "In our tests on 61 crystals, our DFT code and VASP agreed within 0.05 eV on a centre and 1 point on a share nine times in ten, but another choice of orbitals often changes a share by 10 to 60% of itself, and typically moves a centre by 0.1 eV, or by 0.3 for an early metal's d and 0.7 for a metal's p."}, "notes": ["Our DFT code projects the states on free atoms' orbitals, made orthogonal by Löwdin's method, and our own script averages over energy, so counts and shares are approximate.", "A shell's centre is the mean energy of the middle 80% of its filled states, over all its element's atoms, and its marks are the means around their 10% and 90% points. Its count includes its share of the bonds, so a formally empty shell has one too.", "What a shell has below the lowest energy that is counted, as in the 2s bands of N, O and F, is left out, so its count can be short.", "Energies are from the valence-band top, and states are counted down to −12 eV. A shell may have gaps between its marks, so its centre is a mean and needn't be a level. Weight in a distant band can pull a mark far out, and the centre too.", "The shares of the highest filled and the lowest empty state are means over any states that are degenerate with them. Those within 0.3 eV can differ, since a flatter band nearby can outweigh that state.", "The rest of the states lies in shells that aren't named, such as most elements' outer s, or in no orbital, as between the atoms. Most metals' empty p shells aren't projected on, so their neighbours' counts and shares take in part of that weight.", "The empty d shell of Sr is projected on for the shares, and not for the counts.", "The d shell of Sr is wide enough to take in part of the neighbours' states, so its weight in the filled states can be too high.", "The remaining notes are on the crystal's structure and ground state.", "In a wide-gap oxide of Ti, V, Nb, Ta, Mo or W, the gap in r²SCAN is typically 0 to 15% below the measured edge of absorption, by our tests."], "values": {"filled_shells": {"Nb 4d": {"electrons_per_atom": 2.6, "centre_eV": -3.07, "lower_mark_eV": -3.6, "upper_mark_eV": -2.2}, "O 2p": {"electrons_per_atom": 5.1, "centre_eV": -1.62, "lower_mark_eV": -3.3, "upper_mark_eV": -0.3}}, "shares_within_0.3_eV_of_the_valence_band_top_percent": {"O 2p": 94, "Sr 4d": 4, "the rest": 2}, "shares_within_0.3_eV_of_the_conduction_band_bottom_percent": {"Nb 4d": 60, "O 2p": 26, "Sr 4d": 8, "the rest": 7}, "shares_of_the_highest_filled_state_percent": {"O 2p": 95, "Sr 4d": 2, "the rest": 2}, "shares_of_the_lowest_empty_state_percent": {"Nb 4d": 59, "O 2p": 24, "Sr 4d": 5, "the rest": 13}}, "structure": {"cell": {"a": 5.883, "c": 15.692}, "sites": [["Sr", "2a", 0, 0, 0.25], ["Sr", "2b", 0, 0, 0], ["Sr", "4f", "1/3", "2/3", 0.1389], ["Nb", "4f", "1/3", "2/3", 0.6542], ["O", "6h", 0.448, 0.0374, 0.25], ["O", "12i", 0.0826, 0.3501, 0.6032]], "relaxed_in": "r²SCAN", "starting_structure": "a calculated one from the Materials Project"}, "ground_state": {"method": "r²SCAN", "program": "our DFT code", "energy_above_hull_meV_per_atom": 0, "magnetic_order": "none"}, "notes_on_the_results": {"notes": ["The remaining notes are on the crystal's structure and ground state.", "The crystal's relaxation began in space group P-1 with 30 atoms in the primitive cell, and ended within 0.03 Å of the higher symmetry of space group P6_3/m."]}, "run_times": {"this_property": ["Our DFT code, r²SCAN single point with density of states, 2 runs (30 atoms, 75 k-points, 484-point k-mesh for the density of states): 1.9 to 2.2 min each on 16 vCPUs (AMD EPYC).", "Of these, the runs added for the analysis of the shells (methods run: r²SCAN) used 30 vCPU-minutes.", "Of these, the runs added for the analysis of the band edges (methods run: r²SCAN) used 35 vCPU-minutes.", "A calculation may also rest on runs that weren't added for it."]}}